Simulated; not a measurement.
{"formula": "Sr5V3O12F", "space_group": "P6_3/m", "property": "point defect", "of": {"defect": "O vacancy", "site": ["O", "6h", 0.5297, 0.1268, 0.25]}, "method": {"name": "r²SCAN supercell at one k-point, searched from several starting structures in PBEsol, corrected for its size, and set against HSE06's band edges", "program": "VASP 6.6.1, with our DFT code for the band edges and the permittivity, and pydefect 0.10.1 for the correction", "known_error": "Seven anion vacancies' levels were 0.6 eV from measured ones on average; formation energies were 0.5 eV off for Schottky and Frenkel pairs, nearly all in halides, and a like calculation of neutral oxygen vacancies was 0.8 eV off."}, "notes": ["Only the nearest neighbours are listed, so longer bonds may be left out. In such a compound of V, HSE06's gap may be too wide as well as too narrow, and the levels' depths err with it. The edges' error also passes into the formation energies of charged states, and of those with a shallow or localised carrier.", "The remaining notes are on the crystal's structure and ground state.", "In our tests on thirteen oxides of pentavalent V, the gap in r²SCAN was from 13% narrower than the measured one to 30% wider, and more often wider."], "caution": "Some of these results are doubtful; see the notes after them.", "structure": {"cell": {"a": 10.008, "c": 7.43}, "sites": [["Sr", "4f", "1/3", "2/3", 0.0011], ["Sr", "6h", 0.0097, 0.2494, 0.25], ["V", "6h", 0.3991, 0.3678, 0.25], ["O", "6h", 0.1656, 0.6825, 0.25], ["O", "6h", 0.5297, 0.1268, 0.25], ["O", "12i", 0.0918, 0.3411, 0.5675], ["F", "2a", 0, 0, 0.25]], "relaxed_in": "r²SCAN", "starting_structure": "a calculated one from the Materials Project"}, "values": {"host_band_gap_eV": 5.66, "stable_charges": [2, 1, 0], "further_charges_may_be_stable": true, "transition_levels": [{"charges": "+2/+1", "above_valence_band_eV": 3.59, "below_conduction_band_eV": 2.07}, {"charges": "+1/0", "above_valence_band_eV": 4.02, "below_conduction_band_eV": 1.64}], "formation_energy_with_fermi_level_at_valence_band_top_eV": {"+2": -6.53, "+1": -2.93, "0": 1.08}, "formation_energy_with_fermi_level_in_mid_gap_eV": -0.87, "growth_for_these_energies": {"favours_the_defect": "most", "chemical_potentials_from_elements_at_0_K_eV": {"O": -4.4}, "in_equilibrium_with": ["solid SrF₂ from the Materials Project", "solid Sr₂VO₄ from the Materials Project", "solid Sr₂₀V₁₅O₄₉ from the Materials Project"]}, "opposite_growth": {"chemical_potentials_from_elements_at_0_K_eV": {"O": -1.1}, "in_equilibrium_with": ["O₂ gas at 1000 K and 1 bar"], "adds_to_formation_energy_eV": 3.3}, "unpaired_electrons": {"+2": 0, "+1": 1, "0": 0}, "capture_of_a_carrier": {"charge_before": 1, "captures": "hole", "zero_phonon_line_eV": 3.59, "relaxation_energy_eV": 0.84, "mean_phonon_energy_meV": 80, "huang_rhys_factor": 10.6, "classical_barrier_to_nonradiative_capture_eV": 2.25, "emission_peak_if_radiative_eV": 2.75, "emission_width_at_300_K_eV": 0.64}}, "ground_state": {"method": "r²SCAN", "program": "our DFT code", "energy_above_hull_meV_per_atom": 0, "magnetic_order": "none"}, "notes_on_the_results": {"notes": ["Charges from +2 to 0 were calculated, in a supercell of 84 atoms whose images lie 10.0 Å apart. There, at one mean-value k-point, away from Γ, VASP relaxed eight defect structures with PBEsol, and then, with r²SCAN, the best at each charge that the defect held. A relaxation stops, often at its first step in the second functional, once it is predicted to gain under 4 meV more in the first or 8 meV in the second, and that gain is counted. One that runs out of steps may have up to 50 meV left. The size correction (after Kumagai and Oba) uses a static permittivity of 8.3 to 10.6 by axis. Of three sites it is on the one that is lowest at a charge of +2, by 0.88 and 2.80 eV in PBEsol. Its other charges were started only there, and on another site its levels may differ.", "Aligned by the mean electrostatic potential, HSE06's valence-band top lies 0.70 eV below r²SCAN's, and its conduction-band bottom 0.58 eV above r²SCAN's, whose gap is 4.38 eV with the supercell's settings. Unless it is said below, a deep level stays put while those edges move, so its depth changes by that edge's shift.", "At a charge of +2, one O atom nearby moves 2.6 Å, to lie between two empty sites, and then has 1 V at 1.68 Å, while one other O atom moves 2.6 Å towards the site. At a charge of +1, with one unpaired electron and 88% of the atoms' spin on two V, one O atom nearby moves 2.6 Å, to lie between two empty sites, and then has 1 V at 1.73 Å and 1 Sr at 2.45 Å, while one other O atom moves 2.5 Å towards the site. At a charge of 0, its nearest V (at first 1.72 Å away) moves about 0.1 Å outwards.", "At a charge of +1 the defect can capture a hole from the valence-band top, which frees 3.59 eV. The atoms then move, by 3.1 amu^½ Å in mass-weighted distance, and give 0.84 eV to phonons, so the emission peaks at 2.75 eV. Of that relaxation, 0.31 eV is the correction for the cell's size, mostly for the ions' polarisation beyond it. The motion and its forces are only those within the cell. By the forces that set off that motion, the phonons' mean energy is 80 meV, and so the Huang–Rhys factor is 11. That makes the band 0.61 eV wide at half its height in the cold, and 0.64 eV at 300 K. The two states' parabolas cross 2.3 eV up, which is the classical barrier to capture without light. Any error in HSE06's gap passes into these energies. Stiff modes rule the phonons' mean energy, so the Huang–Rhys factor is a lower bound. The hole is taken from its band's edge, though by this method it first traps itself in this crystal, by 0.60 eV, which would lower the zero-phonon line by as much. In our tests in GaN, this method's emission peaks were 0.15 to 0.9 eV too low.", "No run was made at a negative charge, since the search stops where PBEsol shows no level of the defect's own for more electrons, so such a state isn't ruled out.", "F₂ and O₂ are taken as no richer than at 1000 K and 1 bar, and all else is at 0 K. With the Fermi level less than 3.26 eV above the valence-band top its energy is below zero, so it would form until it had pushed the Fermi level back."]}, "run_times": {"this_property": ["Our DFT code, r²SCAN single point (42 atoms, 3×3×3 k-mesh): 19 s on 4 vCPUs (AMD EPYC).", "Our DFT code, HSE06 single point with band energies (42 atoms, 12 k-points, bands at 6 k-points): 4.7 min on 16 vCPUs (AMD EPYC).", "Our DFT code, r²SCAN single point with band energies (42 atoms, 36 k-points, bands at 4 k-points): 13 s on 16 vCPUs (AMD EPYC).", "Our DFT code, r²SCAN DFPT Γ-point phonons, permittivity and Born charges with their ground state (42 atoms, 3×3×3 k-mesh, further k-points of its own for the field's response): 3.0 min on 16 vCPUs (AMD EPYC).", "pydefect, finite-size charge corrections, 10 runs: 2 to 3 s each on 4 vCPUs, summing to 22 s.", "Its runs, timed or not, include those on the perfect crystal, and any on an element, but not those behind its hull of competing phases."]}}